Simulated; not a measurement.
{"formula": "Ca2MgPd2", "space_group": "C2/c", "property": "Bader charges", "method": {"name": "r²SCAN, with Bader's analysis of the density", "program": "our DFT code", "known_error": "In our tests on over 100 crystals, our DFT code's and VASP's mean charges of an element differed by 0.01 e in the median, and by about 0.3 e at most, in perchlorates, where our DFT code's match a calculation with all the electrons."}, "notes": ["A Bader charge is not an oxidation state: in a salt it's usually smaller, and in an alloy it also counts how the atoms share the space.", "Our own script averages the atoms' charges, and gives any maximum of the density on a bond between two like atoms of a non-metal or metalloid to those atoms.", "Electrons between the atoms, as in an electride, count as an atom's unless the density has a maximum there."], "caution": "The crystal's structure or ground state is in some doubt; see the notes after the results.", "structure": {"cell": {"a": 10.21, "b": 5.753, "c": 8.004, "beta": 103.75}, "sites": [["Ca", "8f", 0.1496, 0.1396, 0.1484], ["Mg", "4e", 0, 0.6228, 0.25], ["Pd", "8f", 0.1338, 0.361, 0.5051]], "relaxed_in": "r²SCAN", "starting_structure": "a calculated one from the Alexandria database"}, "values": {"mean_charges_e": {"Ca": 1.33, "Mg": 1.15, "Pd": -1.91}, "mean_basin_volumes_Å3": {"Ca": 15.4, "Mg": 11.8, "Pd": 35.8}}, "ground_state": {"method": "r²SCAN", "program": "our DFT code", "energy_above_hull_meV_per_atom": 9, "magnetic_order": "none"}, "notes_on_the_results": {"notes": ["The remaining notes are on the crystal's structure and ground state.", "The crystal lies 9 meV per atom above another structure of this formula, one from the Materials Project in space group Immm."]}, "run_times": {"this_property": ["Our DFT code, r²SCAN single point with Bader charges (10 atoms, 400 k-points): 15 s on 16 vCPUs (AMD EPYC)."]}}